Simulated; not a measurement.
{"formula": "K4TeO5", "space_group": "I4", "property": "effective masses", "method": {"name": "r²SCAN without spin–orbit coupling or phonons, as the bare bands' conductivity masses, averaged over each edge's carriers at 300 K", "program": "The DFT code and BoltzTraP2 26.3.1", "known_error": "We have no test on bands as narrow as its holes', whose masses depend strongly on the functional, and whose real carriers often hop as small polarons, while in our tests the electrons' masses of 12 semiconductors were 8% off HSE06's."}, "notes": ["A carrier's mass is the harmonic mean over directions.", "The distance to the next band is the least at one k-point, among the states within 0.1 eV of the edge.", "A density-of-states mass gives the effective density of states at 300 K, and can lie under the conductivity mass where a band isn't parabolic.", "Values are capped at 50 mₑ. A heavier mass is only rough, and the interpolation's noise can make it far too light.", "Coordinates of k are in the reciprocal axes of the conventional cell.", "The remaining notes are on the crystal's structure and ground state.", "The gap in r²SCAN is typically 20 to 30% too narrow, by our tests."], "structure": {"cell": {"a": 7.995, "c": 5.589}, "sites": [["K", "8c", 0.0902, 0.2994, 0], ["Te", "2a", 0, 0, 0.4638], ["O", "2a", 0, 0, 0.1313], ["O", "8c", 0.0745, 0.2243, 0.5245]], "relaxed_in": "r²SCAN", "starting_structure": "a calculated one from the Open Quantum Materials Database"}, "values": {"electron_mass_mₑ": 0.63, "electron_masses_by_direction_mₑ": {"in the ab plane": 0.61, "along c": 0.66}, "electron_density_of_states_mass_mₑ": 0.61, "effective_density_of_conduction_states_at_300_K_per_cm3": 1.2e+19, "conduction_bottom_at": "Γ", "distance_to_the_next_conduction_band_eV": 3.46, "hole_mass_mₑ": "over 50", "hole_masses_by_direction_mₑ": {"in the ab plane": "over 50", "along c": "over 50"}, "hole_density_of_states_mass_mₑ": 29, "effective_density_of_valence_states_at_300_K_per_cm3": 3.9e+21, "valence_top_at": "zone-boundary point k = (1, 0, 0)", "distance_to_the_next_valence_band_eV": 0.66}, "ground_state": {"method": "r²SCAN", "program": "dft", "energy_above_hull_meV_per_atom": 0, "magnetic_order": "none"}, "notes_on_the_results": {"notes": ["Holes, whose edge lies at the zone-boundary point k = (1, 0, 0): 120 mₑ in the ab plane and 94 along c, with a harmonic mean of 110. Their density-of-states mass, with all bands and valleys, is 28.7 mₑ. At the edge's own wavevector, the next band lies 0.68 eV lower. Among the states within 0.1 eV of the edge, that vertical distance falls to about 0.66 eV."]}, "run_times": {"this_property": ["r²SCAN single point with band energies, 3 runs (10 atoms, 48 k-points): from 11 s (bands at 80 k-points) to 22 s (bands at 75 k-points) on 4 vCPUs, summing to 50 s.", "r²SCAN single point with band energies, 2 runs (10 atoms, 48 k-points, bands at 320 k-points): 9 to 12 s each on 16 vCPUs (AMD EPYC).", "BoltzTraP2, band interpolation and Boltzmann transport (10 atoms, 2 bands, 165 irreducible k-points): 3 s on 4 vCPUs (AMD EPYC).", "Together these used 9.1 vCPU-minutes."]}}